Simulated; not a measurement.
{"material": "amorphous Ta₈₉Sc₁₁ oxide", "nominal_atomic_percent": {"O": 70.5, "Sc": 3.24, "Ta": 26.25}, "how_its_cells_were_made": "The learned potential PET-MAD-S 1.6 cooled 6 melts of about 102 atoms (starting temperature 4100 to 4400 K) at 91 to 97 K/ps, with its pressure corrected to DFT's, to 45% of their starting temperature, and then to 300 K in a few ps. VASP, in r²SCAN+rVV10 without spin, then relaxed each glass's atoms and volume at 0 K. Springs kept the hot anions from pairing. So fast a quench leaves more disorder than a real glass has, and the composition may really crystallise or unmix.", "cell": "Number 5 of 6. One cell's values scatter about the glass's.", "atoms_in_the_cell": {"O": 72, "Sc": 3, "Ta": 27}, "structure": {"method": "A learned potential's quench, last relaxed in r²SCAN+rVV10 by our DFT code.", "cubic_cell_side_angstrom": 11.309, "positions_angstrom": {"O": [[3.52, 6.17, 7.27], [10.39, 4.6, 4.09], [1.12, 8.28, 7.7], [8.83, 2.23, 2.79], [3.02, 3.64, 2.7], [1.18, 1.66, 11.1], [1.64, 10.58, 6.51], [10.91, 1.13, 7.47], [6.45, 11.03, 10.52], [9.69, 10.96, 2.81], [4.58, 6.03, 11.08], [5.79, 10.99, 5.64], [6.58, 3.51, 6.67], [1.49, 4.36, 8.21], [2.25, 7.95, 5.11], [5.69, 1.38, 7.34], [10.75, 7.51, 5.46], [0.74, 5.68, 10.38], [6.68, 1.89, 1.58], [0.88, 6.8, 2.83], [7.27, 3.26, 4.4], [0.12, 0.96, 4.88], [8.54, 5.68, 5.81], [5.4, 7.67, 1.69], [1.81, 1.49, 8.29], [5.39, 2.25, 10.01], [7.66, 7.23, 8.98], [1.22, 10.8, 1.69], [10.27, 9.91, 6.48], [6.73, 10.47, 2.1], [8.57, 4.35, 1.54], [8.33, 1.14, 6.41], [6.87, 5.47, 3.46], [2.94, 8.87, 2.05], [2.42, 1.29, 2.99], [2.77, 8.15, 10.08], [0.92, 10.48, 9.67], [2.97, 3.76, 0.21], [9.49, 5.37, 9.68], [7.31, 0.44, 4.06], [8.51, 8.93, 11.03], [4.63, 8.5, 4.23], [0.14, 1.93, 2.27], [5.41, 8.22, 10.23], [3.77, 3.37, 7.81], [0.68, 4.25, 1.4], [2.71, 6.59, 1.14], [5.57, 4.27, 1.59], [1.22, 5.49, 5.7], [7.07, 8.52, 3.86], [10.77, 2.82, 9.58], [7.38, 6.28, 11.3], [7.98, 10.33, 8.34], [9.84, 0.16, 9.36], [10.46, 8.01, 9.48], [5.13, 2.02, 4.36], [0.66, 9.79, 4.13], [10.47, 4.83, 7.29], [4.12, 10.12, 0.35], [3.54, 1.17, 0.76], [5.77, 6.46, 5.51], [4.33, 10.85, 3.28], [8.79, 0.42, 0.37], [10.01, 6.56, 0.76], [0.73, 8.16, 0.22], [3.91, 4.17, 5.26], [3.93, 0.04, 9.12], [1.75, 2.92, 5.63], [3.93, 6.16, 3.27], [3.21, 1.02, 5.73], [4.38, 9.19, 7.23], [5.98, 4.86, 8.9]], "Sc": [[4.23, 11.06, 7.09], [4.14, 7.71, 6.16], [10.27, 3.62, 2.39]], "Ta": [[5.84, 7.16, 3.41], [3.35, 2.56, 4.43], [0.63, 8.96, 5.93], [3.86, 4.93, 1.3], [7.21, 3.54, 2.41], [4.76, 0.53, 10.61], [6.62, 1.57, 5.59], [8.05, 0.59, 2.12], [9.36, 11.23, 7.39], [0.42, 1.09, 9.47], [5.45, 3.12, 8.33], [0.96, 8.63, 9.59], [1.79, 2.58, 1.39], [0.11, 0.07, 3.19], [6.94, 4.98, 5.41], [3.1, 10.91, 1.87], [8.25, 10.55, 10.27], [4.01, 8.04, 0.18], [9.03, 7.05, 10.38], [2.62, 4.69, 6.72], [6.21, 6.48, 9.92], [10.62, 5.63, 5.59], [11.13, 4.56, 9.08], [0.54, 6.42, 0.84], [1.3, 1.15, 6.38], [6.02, 10.17, 3.86], [2.54, 7.48, 3.27]]}}, "density": {"method": "The volume that VASP's r²SCAN+rVV10 gave after the learned potential's quench.", "known_error": "It was 4% from the measured density (root mean square) in 45 oxide glasses and dense films.", "g_per_cm3": 7.09}, "thermal_conductivity": {"method": "Calculated by the harmonic theory of Allen and Feldman, in r²SCAN+rVV10 without spin, by our plane-wave PAW DFT code. That relaxed the cell's atoms again at its volume, to 0.003 eV/Å, and found its force constants by perturbation theory, at 500 eV and Γ. They were interpolated to 4×4×4 wavevectors, with the long-ranged forces of the Born charges. A mode's diffusivity sums its couplings to the others by the heat flux, and we gave that sum's delta function a Gaussian's standard deviation of 1.1 meV, which is four spacings of the lower half of the modes. The modes have Bose–Einstein statistics, and the structure is frozen at every temperature. Anharmonicity, the long free paths of sound waves, any electrons' heat and a film's interfaces are left out.", "known_error": "It usually reads low, and it failed its check on films. For about 55 bulk oxide glasses at room temperature, it gave a median 0.8 of the measured value, and 0.65 to 1.1 for eight in ten. About a quarter of those were measured as diffusivities, which we multiplied by our own heat capacities. For 19 oxide and nitride films the median was 0.8 too, but that range was 0.5 to 1.6, and it predicted the changes between one laboratory's films no better than assuming none. In–Zn and In–Ga–Zn oxides read 0.45 to 0.75, and no oxide of Hf or Zr could be checked. Other temperatures are nearly unchecked, and the cold values can be much lower still, as Si₃N₄'s was at 100 K.", "at_300_k_w_per_m_k": 0.627, "along_x_y_and_z_at_300_k_w_per_m_k": [0.627, 0.66, 0.594], "by_temperature_w_per_m_k": {"100 K": 0.324, "150 K": 0.434, "200 K": 0.517, "250 K": 0.579, "300 K": 0.627, "400 K": 0.691, "500 K": 0.729, "600 K": 0.752}}, "dielectric_response": {"method": "Perturbation theory in r²SCAN+rVV10 by our DFT code, on a shifted 2×2×2 mesh, with the ions' part from the harmonic modes at Γ. One soft mode can dominate that part in a cell.", "known_error": "These weren't themselves checked against measurements. In 356 oxide cells both constants were a median 2% above those of a method in VASP, whose static constant erred by about 25% against measured oxides. That one was 1.6 to 1.8 times too high for five of nine films with much La or Zr, and only 0.4 to 0.6 of the four highest measured constants, those of Nb₂O₅, SrTa₂O₆, LaLuO₃ and a bismuth borate.", "electronic_dielectric_constant": 4.12, "static_dielectric_constant": 17.7, "mean_born_charges_e": {"O": -2.43, "Sc": 3.94, "Ta": 6.03}}, "run_times": ["r²SCAN+rVV10 relaxation, perturbation theory with a field and Allen–Feldman sums in our DFT code (102 atoms): 637 s on 16 vCPUs (AMD EPYC)."]}